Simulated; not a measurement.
{"formula": "K6AgF12", "space_group": "R-3", "property": "band gap", "method": {"name": "HSE06, without phonons or spin–orbit coupling", "program": "dft", "known_error": "We have no test on such magnets, and in our tests on 44 magnetic insulators of 3d metals HSE06 missed the measured gap by 0.7 eV on average."}, "notes": ["Coordinates of k are in the reciprocal axes of the conventional cell.", "The remaining notes are on the crystal's structure and ground state.", "r²SCAN can choose the wrong magnetic order, or give one to a crystal that really has none."], "values": {"band_gap_eV": 2.34, "gap_type": "direct", "valence_top_at": "zone-boundary point k = (0, 1, 0.5)", "conduction_bottom_at": "zone-boundary point k = (0, 1, 0.5)", "least_direct_gap_eV": 2.34}, "structure": {"cell": {"a": 11.011, "c": 10.272}, "sites": [["K", "18f", 0.0576, 0.4825, 0.3228], ["Ag", "3a", 0, 0, 0], ["F", "18f", 0.0382, 0.1763, 0.8918], ["F", "18f", 0.0902, 0.2643, 0.389]], "relaxed_in": "r²SCAN", "starting_structure": "a calculated one from the Alexandria database"}, "ground_state": {"method": "r²SCAN", "program": "dft", "energy_above_hull_meV_per_atom": 53, "band_gap_eV": 0.42, "magnetic_order": "ferrimagnetic"}, "notes_on_the_results": {"notes": ["Both edges belong to the minority spin."]}, "run_times": {"this_property": ["HSE06 single point with band energies (19 atoms, 3×3×3 k-mesh, bands at 4 k-points, spin-polarised): 75 s on 16 vCPUs (Intel Xeon)."]}}